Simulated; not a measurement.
{"formula": "CsMgH3", "space_group": "R-3m", "property": "point defect", "of": {"defect": "H vacancy", "site": ["H", "18h", 0.1362, 0.8638, 0.5591]}, "method": {"name": "r²SCAN supercell at one k-point, searched from several starting structures in PBEsol, corrected for its size, and set against HSE06's band edges", "program": "VASP 6.6.1, with our DFT code for the band edges and the permittivity, and pydefect 0.10.1 for the correction", "known_error": "Seven anion vacancies' levels were 0.6 eV from measured ones on average; formation energies were 0.5 eV off for Schottky and Frenkel pairs, nearly all in halides, and a like calculation of neutral oxygen vacancies was 0.8 eV off."}, "notes": ["Charges from +1 to −1 were calculated, in a supercell of 60 atoms whose images lie 10.3 Å apart. There, at one mean-value k-point, away from Γ, VASP relaxed seven defect structures with PBEsol, and then, with r²SCAN, the best at each charge that the defect held. A relaxation stops, often at its first step in the second functional, once it is predicted to gain under 4 meV more in the first or 8 meV in the second, and that gain is counted. One that runs out of steps may have up to 50 meV left. The size correction (after Kumagai and Oba) uses a static permittivity of 7.9. Of two sites it is on the one that is lowest at a charge of +1, by 0.31 eV in PBEsol. Its other charges were started only there, and on another site its levels may differ.", "The remaining notes are on the crystal's structure and ground state.", "The measured crystal that matches it was made under high pressure, and may be only metastable at normal pressure.", "The gap in r²SCAN is typically 20 to 30% too narrow, by our tests."], "caution": "Some of these results are doubtful; see the notes after them.", "values": {"host_band_gap_eV": 3.67, "stable_charges": [1, 0], "further_charges_may_be_stable": true, "transition_levels": [{"charges": "+1/0", "above_valence_band_eV": 2.87, "below_conduction_band_eV": 0.8}], "formation_energy_with_fermi_level_at_valence_band_top_eV": {"+1": -1.95, "0": 0.93, "-1": 5.03}, "formation_energy_with_fermi_level_in_mid_gap_eV": -0.11, "growth_for_these_energies": {"chemical_potentials_from_elements_at_0_K_eV": {"H": -0.41}, "in_equilibrium_with": ["elemental Mg", "solid Cs₄Mg₃H₁₀ from the Materials Project"]}, "unpaired_electrons": {"+1": 0, "0": 1}, "capture_of_a_carrier": {"charge_before": 0, "captures": "hole", "zero_phonon_line_eV": 2.87, "relaxation_energy_eV": 0.86, "mean_phonon_energy_meV": 93, "huang_rhys_factor": 9.3, "classical_barrier_to_nonradiative_capture_eV": 1.17, "emission_peak_if_radiative_eV": 2.01, "emission_width_at_300_K_eV": 0.69}}, "structure": {"cell": {"a": 6.232, "c": 22.249}, "sites": [["Cs", "3a", 0, 0, 0], ["Cs", "6c", 0, 0, 0.2132], ["Mg", "3b", 0, 0, 0.5], ["Mg", "6c", 0, 0, 0.3791], ["H", "9e", 0.5, 0, 0], ["H", "18h", 0.1362, 0.8638, 0.5591]], "relaxed_in": "r²SCAN", "starting_structure": "a measured one, of the deuterated compound, from the Crystallography Open Database"}, "ground_state": {"method": "r²SCAN", "program": "our DFT code", "energy_above_hull_meV_per_atom": 0, "magnetic_order": "none"}, "notes_on_the_results": {"notes": ["Aligned by the mean electrostatic potential, HSE06's valence-band top lies 0.41 eV below r²SCAN's, and its conduction-band bottom 0.02 eV above r²SCAN's, whose gap is 3.25 eV with the supercell's settings. Unless it is said below, a deep level stays put while those edges move, so its depth changes by that edge's shift.", "No negative state was found to be stable in the gap (though the crossing (0/−1) lies only 0.43 eV inside the conduction band).", "At a charge of +1, its 2 nearest Mg (at first 1.97 to 2.01 Å away) move about 0.2 Å outwards. At a charge of 0, with one unpaired electron and 53% of the atoms' spin on two Mg and two Cs, its 2 nearest Mg (at first 1.97 to 2.01 Å away) move about 0.05 Å outwards.", "By these energies the crystal can't form from H₂ at 1000 K and 1 bar (−0.71 eV for H), so the growth that needs the least of that gas is taken, whether or not it is the best.", "At a charge of 0 the defect can capture a hole from the valence-band top, which frees 2.87 eV. The atoms then move, by 2.7 amu^½ Å in mass-weighted distance, and give 0.86 eV to phonons, so the emission peaks at 2.01 eV. Of that relaxation, 0.33 eV is the correction for the cell's size, mostly for the ions' polarisation beyond it. The motion and its forces are only those within the cell. By the forces that set off that motion, the phonons' mean energy is 93 meV, and so the Huang–Rhys factor is 9.3. That makes the band 0.67 eV wide at half its height in the cold, and 0.69 eV at 300 K. The two states' parabolas cross 1.2 eV up, which is the classical barrier to capture without light. Any error in HSE06's gap passes into these energies. Stiff modes rule the phonons' mean energy, so the Huang–Rhys factor is a lower bound. The hole is taken from its band's edge, though by this method it first traps itself in this crystal, by 0.42 eV, which would lower the zero-phonon line by as much. In our tests in GaN, this method's emission peaks were 0.15 to 0.9 eV too low.", "A separate search, for the crystal's doping limits, found this defect lower, with a formation energy at the valence-band top of 4.34 eV at a charge of −1, though perhaps on another site. So a stable charge or a level may be missing or wrong here.", "With the Fermi level less than 1.95 eV above the valence-band top its energy is below zero, so it would form until it had pushed the Fermi level back.", "HSE06 often makes so wide a gap too narrow, by a few tenths of an eV or, in the widest, by over 2 eV, so levels may lie further from one edge or both than is given, and one just inside the true gap may be missed. The edges' error also passes into the formation energies of charged states, and of those with a shallow or localised carrier.", "Another form of this crystal is 3 meV per atom lower, so this one may be unstable to a distortion that this supercell can't hold."]}, "run_times": {"this_property": ["Our DFT code, r²SCAN single point (15 atoms, 49 k-points): 6 s on 4 vCPUs (Intel Xeon).", "Our DFT code, HSE06 single point with band energies (15 atoms, 25 k-points, bands at 2 k-points): 21 s on 16 vCPUs (AMD EPYC).", "Our DFT code, r²SCAN single point with band energies (15 atoms, 108 k-points, bands at 4 k-points): 10 s on 4 vCPUs (Intel Xeon).", "Our DFT code, r²SCAN DFPT Γ-point phonons, permittivity and Born charges with their ground state (15 atoms, 49 k-points, further k-points of its own for the field's response): 17 s on 16 vCPUs (AMD EPYC).", "pydefect, finite-size charge corrections, 8 runs: 2 to 4 s each on 4 vCPUs (AMD EPYC), summing to 23 s.", "Its runs, timed or not, include those on the perfect crystal, and any on an element, but not those behind its hull of competing phases."]}}